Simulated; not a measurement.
{"formula": "Hf3ZrZn8", "space_group": "P3m1", "property": "electric field gradients and quadrupole couplings", "method": {"name": "r²SCAN", "program": "dft", "known_error": "In our tests on 74 crystals, none a known magnet or with a U, 83 quadrupole couplings lay typically 10% from the measured ones, but small ones can be far off, and in four salts with nearly degenerate d orbitals Fe's Mössbauer splittings were mostly 1.6 to 3 times too large."}, "notes": ["The gradients are for atoms at rest. Vzz is the tensor's principal value of largest size. A coupling is the size of eQVzz/h, for the isotope's tabulated quadrupole moment Q (Stone, IAEA, INDC(NDS)-0833, 2021). A site's number counts its element's sites in the structure's order.", "Spin–orbit coupling is left out, which can move the gradients at and beside Hf. In our tests it moved some heavy elements' by next to nothing, and Bi's in Bi₂Se₃ by over half.", "The gradients are those of the magnetic state, whose order, uneven filling of the orbitals or slight distortion can give a site a gradient or an asymmetry that the structure's symmetry forbids. Where it makes a site's atoms differ, the largest is given. An NQR line leaves out the hyperfine field of that order, which would split it.", "The remaining notes are on the crystal's structure and ground state.", "r²SCAN can give a metal moments that are too large, or that the real one lacks, and can choose the wrong order."], "caution": "Some of these results are doubtful; see the notes after them.", "structure": {"cell": {"a": 5.192, "c": 8.344}, "sites": [["Hf", "1a", 0, 0, 0], ["Hf", "1a", 0, 0, 0.3679], ["Hf", "1b", "1/3", "2/3", 0.4997], ["Zr", "1b", "1/3", "2/3", 0.8689], ["Zn", "1c", "2/3", "1/3", 0.4337], ["Zn", "1c", "2/3", "1/3", 0.9341], ["Zn", "3d", 0.4954, 0.5046, 0.1851], ["Zn", "3d", 0.8382, 0.1618, 0.6829]], "relaxed_in": "r²SCAN", "starting_structure": "a calculated one from the Alexandria database"}, "values": {"sites": {"Hf1": {"Vzz_1e21_V_per_m2": null}, "Hf2": {"Vzz_1e21_V_per_m2": 0.54, "asymmetry": 0.0, "isotope": "177Hf", "quadrupole_coupling_size_MHz": 43.7, "highest_NQR_line_MHz": 9.37}, "Hf3": {"Vzz_1e21_V_per_m2": 1.47, "asymmetry": 0.0, "isotope": "177Hf", "quadrupole_coupling_size_MHz": 120, "highest_NQR_line_MHz": 25.6}, "Zr": {"Vzz_1e21_V_per_m2": 0.66, "asymmetry": 0.0, "isotope": "91Zr", "quadrupole_coupling_size_MHz": 2.8, "highest_NQR_line_MHz": 0.84}, "Zn1": {"Vzz_1e21_V_per_m2": 2.95, "asymmetry": 0.0, "Vzz_axis": "along c", "isotope": "67Zn", "quadrupole_coupling_size_MHz": 8.7, "highest_NQR_line_MHz": 2.61}, "Zn2": {"Vzz_1e21_V_per_m2": 3.17, "asymmetry": 0.0, "Vzz_axis": "along c", "isotope": "67Zn", "quadrupole_coupling_size_MHz": 9.36, "highest_NQR_line_MHz": 2.81}, "Zn3": {"Vzz_1e21_V_per_m2": 3.84, "asymmetry": 0.29, "Vzz_axis": "at right angles to c", "isotope": "67Zn", "quadrupole_coupling_size_MHz": 11.3, "highest_NQR_line_MHz": 3.34}, "Zn4": {"Vzz_1e21_V_per_m2": 3.88, "asymmetry": 0.34, "Vzz_axis": "at right angles to c", "isotope": "67Zn", "quadrupole_coupling_size_MHz": 11.5, "highest_NQR_line_MHz": 3.36}}}, "ground_state": {"method": "r²SCAN", "program": "dft", "energy_above_hull_meV_per_atom": 7, "magnetic_order": "ferromagnetic"}, "notes_on_the_results": {"notes": ["In 10²¹ V/m², Vzz comes out as −0.2 (asymmetry 0.00) at Hf1. That isn't given as a value, since it changes much with the k-points.", "At Hf2, Hf3 and Zr, a coarser mesh of k-points may change the gradient by up to a quarter, or by 0.04 × 10²¹ V/m² where it is small."]}, "run_times": {"this_property": ["r²SCAN single point with electric field gradients, 2 runs (12 atoms, spin-polarised): 69 s (576 k-points) and 88 s (1,176 k-points) on 16 vCPUs (AMD EPYC)."]}}